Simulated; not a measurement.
{"formula": "K2Sn2O3", "space_group": "I2_13", "property": "surface energy and band edges", "of": {"face": "(1 0 0)", "termination": "half a plane of K4O2, with O at 1.90 Å beneath it as cut"}, "method": {"name": "r²SCAN on a slab, with HSE06 for the band edges that are marked so", "program": "dft", "known_error": "In our tests on ten faces, ionisation energies were on average 0.4 eV off in HSE06 and 0.8 in r²SCAN, and up to 1.1 and 1.7 too low (MgO), and seven faces' affinities 0.3 and 0.4 eV off on average, and up to 0.9 and 1.2; the surface energy is untested."}, "notes": ["The cut leaves half of one plane on each side, and a face that ends in a whole plane can have very different values.", "The cut breaks 11.4 K–O (2.87 to 2.95 Å) and 2.9 Sn–O (2.06 Å) bonds per nm², for the two new faces together.", "The slab is bare and stoichiometric. A learned potential (PET-OMat) chose its cut and starting positions, from which r²SCAN relaxed it, with its middle held. A reconstruction may have been missed.", "The values leave out spin–orbit coupling.", "The remaining notes are on the crystal's structure and ground state.", "The gap in r²SCAN is typically 20 to 30% too narrow, by our tests."], "caution": "Some of these results are doubtful; see the notes after them.", "structure": {"cell": {"a": 8.362}, "sites": [["K", "8a", 0.0093, 0.0093, 0.0093], ["Sn", "8a", 0.2449, 0.2449, 0.2449], ["O", "12b", 0.2668, 0, 0.25]], "relaxed_in": "r²SCAN", "starting_structure": "a calculated one from the Materials Project", "slab": {"atoms": 70, "thickness_A": 20.9, "surface_cell": {"a": 8.36, "b": 8.36, "gamma": 90.0}}}, "values": {"surface_energy_J_per_m2": 0.55, "ionisation_energy_eV": 1.26, "electron_affinity_eV": -0.25, "ionisation_energy_hse06_eV": 1.42, "electron_affinity_hse06_eV": -0.44, "tensile_surface_stress_averaged_over_directions_N_per_m": -1.0, "outer_atoms_move_out_from_slab_middle_A": {"K": 0.09, "O": -0.58}}, "ground_state": {"method": "r²SCAN", "program": "dft", "energy_above_hull_meV_per_atom": 0, "magnetic_order": "none"}, "notes_on_the_results": {"notes": ["The ionisation energy lies outside the usual range, so it may be wrong.", "Relaxing forms new Sn–O bonds of 2.14 Å in place of severed ones.", "It moves O atoms by up to 2.2 Å, so the values are of a face that has rearranged, and may no longer end as it was cut.", "The slab's lowest empty level lies 0.6 eV below the crystal's conduction band. It isn't counted as a state of the face, since it is bound by under 0.7 eV, if at all, and so probably spreads into the vacuum.", "Another cut of this face gives 0.53 J/m², as the mean of its two sides."]}, "run_times": {"this_property": ["The learned potential PET-OMat, first guess at the structure, which DFT may not use (14 atoms): 7 s on 4 vCPUs (AMD EPYC).", "The learned potential PET-OMat, screening and relaxations of candidate slabs, 3 runs (at most 128 atoms): from 79 s (1 face) to 9.6 min (9 faces) on 16 vCPUs (AMD EPYC), summing to 14 min.", "r²SCAN single point, 24 runs: from 8 s (28 atoms, 9 k-points, cell with vacuum) to 7.5 min (70 atoms, 40 k-points, cell with vacuum) on 16 vCPUs, summing to 44 min.", "r²SCAN single point, 9 runs: from 18 s (14 atoms, 54 k-points) to 1.8 min (14 atoms, 120 k-points) on 4 vCPUs (Intel Xeon), summing to 7.6 min.", "r²SCAN relaxation in a fixed cell, 10 runs (cell with vacuum): from 27 s (42 atoms, 4 k-points, 6 steps) to 4.2 min (84 atoms, 8 k-points, 6 steps) on 16 vCPUs (Intel Xeon), summing to 16 min.", "r²SCAN single point with band energies, 5 runs (cell with vacuum): from 60 s (42 atoms, 16 k-points, bands at 20 k-points) to 7.1 min (84 atoms, 12 k-points, bands at 17 k-points) on 16 vCPUs (Intel Xeon), summing to 18 min.", "r²SCAN single point with band energies, 2 runs (14 atoms, bands at 1 k-point): 14 s (3×3×3 k-mesh) and 17 s (32 k-points) on 4 vCPUs (Intel Xeon).", "HSE06 single point with band energies (14 atoms, 32 k-points, bands at 1 k-point): 31 s on 16 vCPUs (AMD EPYC).", "HSE06 single point, 5 runs (cell with vacuum): from 82 s (42 atoms, 4 k-points) to 8.7 min (56 atoms, 6 k-points) on 16 vCPUs (Intel Xeon), summing to 17 min.", "Together these used 30 vCPU-hours.", "These runs were for 6 cuts of its faces together."]}}